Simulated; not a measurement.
{"formula": "WOCl4", "space_group": "I4", "property": "relaxed structure and ground state", "method": {"name": "SCAN", "program": "VASP 6.6.1", "in_general": "The crystal is relaxed with density functional theory in VASP, a plane-wave PAW code, using SCAN, a meta-GGA functional, with spin. DFT starts from a learned potential's guess (PET-MAD or PET-OMat) where that lies near the starting structure, and from the starting structure too where the guess goes far. A few collinear magnetic orders are tried wherever a moment survives, and the relaxation keeps the starting symmetry unless such an order lowers it. All this is at 0 K, for perfectly ordered crystals, without zero-point energy, spin–orbit coupling, a Hubbard U or long-range dispersion forces. VASP gives the energies, forces and stresses, and our own optimiser moves the atoms and the cell, with the stress corrected for the finite cutoff."}, "structure": {"cell": {"a": 8.706, "c": 3.939}, "sites": [["W", "2a", 0, 0, 0], ["O", "2a", 0, 0, 0.4359], ["Cl", "8c", 0.0676, 0.7489, 0.9195]], "relaxed_in": "SCAN", "starting_structure": "a measured one from the Crystallography Open Database", "before_relaxation": {"space_group": "I4", "cell": {"a": 8.48, "c": 3.995}, "sites": [["W", "2a", 0, 0, 0], ["O", "2a", 0, 0, 0.455], ["Cl", "8c", 0.0669, 0.7416, 0.9211]]}}, "values": {"volume_Å3_per_atom": 24.88, "density_g_per_cm3": 3.8, "formation_energy_eV_per_atom": -1.366, "band_gap_eV": 2.14, "least_direct_gap_eV": 2.35, "magnetic_order": "none"}, "measured": ["Measured at an unlisted temperature: a = 8.480 Å and c = 3.995 Å (Hess and Hartung, Zeitschrift für anorganische und allgemeine Chemie 344, 157, 1966; COD 1537407). The relaxed volume is 3.9% larger. In the measured cell, the relaxed fractional coordinates put every atom within 0.07 Å of its measured place."], "notes_on_the_results": {"notes": ["Relaxed WOCl₄: space group I4, 6 atoms in the primitive cell, 24.88 Å³ per atom, 3.80 g/cm³", "Neighbours: W has 2 O at 1.72 and 2.22 Å and 4 Cl at 2.29 Å [WO₂Cl₄ octahedron, uneven bonds, angles 82 to 98°]. O has 2 W at 1.72 and 2.22 Å (180° apart). Cl has 1 W at 2.29 Å. The shortest W–W distance is 3.94 Å.", "The strongest bonds, judged by their lengths, form chains, and the shortest contact between those is Cl–Cl at 3.74 Å.", "Formation energy: −1.366 eV per atom, from bcc W (space group Im-3m), O₂ molecules and Cl₂ molecules.", "Magnetism: no moments survive from a start with parallel spins.", "Band gap (SCAN): 2.14 eV, indirect, from a point near k = (0.8, 0, 0) to Γ. The least direct gap is 2.35 eV, at a point near k = (0.09, 0.24, 0.01). Here k is in the reciprocal axes of the conventional cell."]}, "run_times": {"this_calculation": ["VASP, SCAN single point (6 atoms, 45 k-points, spin-polarised, light settings): 79 s on 4 vCPUs (AMD EPYC).", "The learned potential PET-OMat, finite-difference Hessian to precondition DFT's relaxation, 2 runs (6 atoms): 8 to 11 s each on 4 vCPUs (AMD EPYC).", "VASP, SCAN relaxation (6 atoms, 45 k-points, 9 steps): 4.7 min on 4 vCPUs (Intel Xeon).", "VASP, SCAN relaxation (6 atoms, 160 k-points, 5 steps): 3.3 min on 16 vCPUs (AMD EPYC).", "VASP, SCAN single point with band energies (6 atoms, 81 k-points, bands at 123 k-points): 9.1 min on 4 vCPUs (AMD EPYC).", "Together these used 1.9 vCPU-hours."]}}